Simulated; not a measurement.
{"formula": "Rb2Ce2NpS6", "space_group": "C2/m", "property": "band gap", "method": {"name": "HSE06, without phonons or spin–orbit coupling", "program": "dft", "known_error": "We have no test on such magnets, and in our tests on four magnetic dioxides of actinides HSE06 missed the measured gap by 0.3 eV on average."}, "notes": ["The least direct gap is taken within one spin.", "Spin–orbit coupling, which is left out, splits a partly filled f shell, and may change this gap markedly.", "Coordinates of k are in the reciprocal axes of the conventional cell.", "The remaining notes are on the crystal's structure and ground state.", "r²SCAN leaves the 4f electron of trivalent Ce at the Fermi level, which can make an insulator a metal. A partly filled 4f shell has several states in r²SCAN, and a calculation can end in one that is up to 0.1 eV per atom above the lowest.", "A partly filled 5f shell has several states in r²SCAN, and a calculation can end in one that is up to 0.1 eV per atom above the lowest, with another gap and another ranking of the magnetic orders.", "The ground state's moments on neptunium are the spins alone, without the orbital moments that spin–orbit coupling brings. The real moments on neptunium, and their order, may be quite different, or they may vanish.", "r²SCAN puts the filled 5f levels of neptunium too high and the empty ones too low, so the real gap may be much wider than r²SCAN's.", "r²SCAN+rVV10 can choose the wrong magnetic order, or give one to a crystal that really has none."], "caution": "The crystal's structure or ground state is in some doubt; see the notes after the results.", "values": {"band_gap_eV": 2.35, "gap_type": "indirect, but nearly direct", "valence_top_at": "Γ", "conduction_bottom_at": "zone-boundary point k = (0.5, 0.5, −0.5)", "least_direct_gap_eV": 2.38, "least_direct_gap_at": "zone-boundary point k = (0.5, 0.5, −0.5)", "band_gap_with_spin_orbit_eV": null}, "structure": {"cell": {"a": 7.214, "b": 12.405, "c": 8.067, "beta": 107.55}, "sites": [["Rb", "4g", 0, 0.1704, 0], ["Ce", "4h", 0, 0.3343, 0.5], ["Np", "2c", 0, 0, 0.5], ["S", "4i", 0.2517, 0, 0.309], ["S", "8j", 0.2234, 0.1612, 0.6903]], "relaxed_in": "r²SCAN+rVV10", "starting_structure": "a calculated one from the Alexandria database"}, "ground_state": {"method": "r²SCAN+rVV10", "program": "dft", "energy_above_hull_meV_per_atom": 28, "band_gap_eV": 0.15, "band_gap_with_spin_orbit_eV": 0.1, "magnetic_order": "ferromagnetic", "kind_of_order_is_decided_in_this_method": false}, "notes_on_the_results": {"notes": ["Both edges belong to the majority spin.", "HSE06 with spin–orbit coupling isn't set up here for magnets. The change that the coupling makes in r²SCAN+rVV10 would leave a gap of 2.31 eV, but what it does to this partly filled shell there needn't hold in HSE06.", "The remaining notes are on the crystal's structure and ground state.", "The magnetic order is undecided, since the lowest states are too close to rank with confidence.", "The magnetic order is in doubt, since the runs that ranked the orders may have filled the orbitals differently."]}, "run_times": {"this_property": ["HSE06 single point with band energies, 2 runs (11 atoms, 3×3×3 k-mesh, bands at 7 k-points, spin-polarised): 9.0 min each on 16 vCPUs (Intel Xeon).", "PBEsol+U single point, 2 runs (11 atoms, 8 k-points, spin-polarised): 16 to 91 s each on 4 vCPUs (Intel Xeon).", "PBEsol+U search for the lowest filling of the orbitals (11 atoms, 8 k-points, spin-polarised, light settings): 2.1 min on 4 vCPUs (Intel Xeon).", "Together these used 5.1 vCPU-hours."]}}